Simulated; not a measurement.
{"molecule": "AuCl(PH3)", "what": "The cross section and rate for the ionisation of chloro(phosphine)gold by electrons, with its polarisability, in the gas", "formula": "H3AuClP", "ligands": {"PH3": "phosphine"}, "about": "Each species is calculated as one molecule in vacuum, in its lowest form found. Molecules are chosen to fill series, and some have never been made.", "series": ["The ions of MCl(PH3), in the gas", "The ions of AuClL (L neutral), in the gas"], "method": {"structure": "The lowest form found of the neutral, a singlet, from starts that the learned potential OrbMol-v2 proposed. It was relaxed in ωB97X-D3(BJ), in PySCF.", "cross_section": "The binary-encounter-Bethe (BEB) model of Kim and Rudd (Phys. Rev. A 50, 3954), a formula with no fitted constant, on the binding and kinetic energies of Hartree–Fock orbitals from PySCF 2.15.1. Those are in def2-TZVP. The level with the largest share (95%) of the orbital that ωB97X-D3(BJ)'s ion lacks is moved to ωB97M-V's vertical ionisation energy, as is any that lies above that, and the others keep Hartree–Fock's energies, which are often too deep. The rates depend strongly on those levels, so they're rougher than the peak. It's the total over all the ions that a collision gives, but leaves out excitation followed by autoionisation. Orbitals of like energies are listed together. Atoms beyond Ne have that basis uncontracted, and SBKJC core potentials, after Huo and Kim (Chem. Phys. Lett. 319, 576). Ionisation from those cores is left out.", "on_G₀W₀'s_levels": "The same sum, on ωB97X-D3(BJ)'s orbitals in that basis, with their binding energies from PySCF's G₀W₀ (density-fitted, by analytic continuation), and with no level moved. Each estimates a band of the photoelectron spectrum, without spin–orbit coupling, though beyond about 20 eV a real band often breaks up into satellites. Levels that DFT puts deeper than 40 eV only keep DFT's energies, and are marked so. A level's make-up is Löwdin's, in the free atoms' orbitals.", "dipole_and_polarisability": "ωB97M-V without its VV10 term, in PySCF, with all electrons in x2c-TZVPPall and diffuse functions. The polarisability is the electronic part alone, from the dipole in small static fields."}, "checks_against_measurements": ["On 1 measured peak cross section of a transition metal's compound, BEB on Hartree–Fock's levels is off by 0.30 Å² (2.0%), but that is too few to judge. BEB on G₀W₀'s levels is off by 9.7%.", "The rates, and the cross sections away from the peak, aren't checked.", "On 23 measured first photoelectron bands of transition metals' compounds (mostly closed shells), G₀W₀ is off by a mean of 0.25 eV (2.6%) and at most 0.7 eV, which passes the limit of 5% that was set beforehand. Their deeper levels aren't checked.", "On 16 measured polarisabilities (of hydrides, halides, three metallocenes and OsO4), ωB97M-V is off by a mean of 0.31 Å³ (3.6%), which passes the limit of 6% that was set beforehand, as do its trends. It had no case like this one, so this counts as unchecked."], "vertical_ionisation_energy_eV": {"ωB97M-V": 9.59, "PBE0-D3(BJ)": 9.49, "r²SCAN-D4": 9.47, "B2GP-PLYP-D3(BJ)": 9.59, "CCSD(T)": 9.63}, "Hartree–Fock_orbitals_[binding_eV,kinetic_eV,electrons]": [[10.3, 29.4, 4, "moved to the ionisation energy"], [10.7, 37.0, 2], [11.9, 26.5, 2], [13.3, 69.4, 4], [14.0, 56.7, 4], [16.4, 37.6, 2], [16.6, 20.3, 4], [25.5, 11.0, 2], [27.3, 15.2, 2], [76.1, 67.9, 6], [128.8, 52.3, 2]], "BEB_cross_section_Å²": {"10 eV": 0.123, "12 eV": 0.899, "15 eV": 2.57, "20 eV": 5.64, "30 eV": 9.81, "50 eV": 13.0, "70 eV": 13.6, "100 eV": 13.1, "200 eV": 10.4, "500 eV": 6.08, "1000 eV": 3.68}, "its_peak": {"eV": 70, "Å²": 13.6}, "BEB_rate_coefficient_for_Maxwellian_electrons_m³_per_s": {"kT = 2 eV": {"value": 4.5e-16, "with_the_methods'_highest_and_lowest_ionisation_energies": [4.5e-16, 4.8e-16]}, "kT = 3 eV": {"value": 3.4e-15, "with_the_methods'_highest_and_lowest_ionisation_energies": [3.4e-15, 3.6e-15]}, "kT = 5 eV": {"value": 2.1e-14, "with_the_methods'_highest_and_lowest_ionisation_energies": [2.1e-14, 2.1e-14]}, "kT = 10 eV": {"value": 1e-13, "with_the_methods'_highest_and_lowest_ionisation_energies": [1e-13, 1e-13]}}, "on_G₀W₀'s_levels": {"G₀W₀_levels_[binding_eV,kinetic_eV,electrons,make-up]": [[9.7, 31.0, 4, "84% Cl 3p"], [10.3, 37.9, 2, "34% Au 5d, 32% Au 6s"], [11.4, 27.7, 2, "43% Cl 3p, 33% P 3p"], [11.5, 68.4, 4, "100% Au 5d"], [12.4, 55.0, 4, "78% Au 5d"], [15.1, 35.2, 2, "38% Au 5d, 34% P 3p"], [15.7, 19.1, 4, "46% P 3p, 44% H 1s"], [22.9, 11.1, 2, "56% P 3s, 33% H 1s"], [23.3, 15.3, 2, "84% Cl 3s"], [67.9, 68.7, 6, "100% Au 5p", "DFT's"], [116.5, 53.8, 2, "99% Au 5s", "DFT's"]], "BEB_cross_section_Å²": {"10 eV": 0.0837, "12 eV": 0.997, "15 eV": 3.12, "20 eV": 6.66, "30 eV": 11.3, "50 eV": 14.7, "70 eV": 15.2, "100 eV": 14.6, "200 eV": 11.4, "500 eV": 6.65, "1000 eV": 4.02}, "its_peak": {"eV": 68, "Å²": 15.2}, "BEB_rate_coefficient_for_Maxwellian_electrons_m³_per_s": {"kT = 2 eV": 5.2e-16, "kT = 3 eV": 4e-15, "kT = 5 eV": 2.4e-14, "kT = 10 eV": 1.2e-13}, "agreement": "Its first level, at 9.70 eV, is within 1% of ωB97M-V's vertical ionisation energy without its spin–orbit shift. Its peak is 12% above that on Hartree–Fock's levels, and its rate at kT = 3 eV is 17% above theirs."}, "in_ωB97M-V": {"dipole_moment_D": 7.55, "mean_polarisability_Å³": 11.1}, "atoms_in_ωB97X-D3(BJ)_Å": "Au 0.000 0.000 0.000; Cl 0.961 -1.451 -1.449; P -0.945 1.421 1.422; H -2.347 1.451 1.488; H -0.647 1.284 2.787; H -0.685 2.791 1.258", "run_times": ["ωB97X-D3(BJ) relaxations of a neutral species, with its vibrations, and its single points in four functionals and with spin–orbit coupling, and its ions at that structure, its Hartree–Fock orbitals and its dipole in small fields, in PySCF (6 atoms): 441 s on 4 vCPUs (Intel Xeon).", "ωB97X-D3(BJ) single points of a neutral and its cation, with the neutral's Hartree–Fock orbitals and G0W0 levels, in PySCF (6 atoms): 36 s on 4 vCPUs (Intel Xeon)."]}